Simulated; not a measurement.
{"formula": "Nb2WAu", "space_group": "Cmmm", "property": "orbital make-up of the electronic states", "method": {"name": "r²SCAN, with Löwdin's projections of the states", "program": "our DFT code", "known_error": "In our tests on 61 crystals, our DFT code and VASP agreed within 0.05 eV on a centre and 1 point on a share nine times in ten, but another choice of orbitals often changes a share by 10 to 60% of itself, and typically moves a centre by 0.1 eV, or by 0.3 for an early metal's d and 0.7 for a metal's p."}, "notes": ["Our DFT code projects the states on free atoms' orbitals, made orthogonal by Löwdin's method, and our own script averages over energy, so counts and shares are approximate.", "A shell's centre is the mean energy of the middle 80% of its filled states, over all its element's atoms, and its marks are the means around their 10% and 90% points. Its count includes its share of the bonds, so a formally empty shell has one too.", "Energies are from the Fermi level, and states are counted down to −12 eV, or −17 for Nb 4d and W 5d. A shell may have gaps between its marks, so its centre is a mean and needn't be a level. Weight in a distant band can pull a mark far out, and the centre too.", "Densities of states are of both spins, and are converged to about 5%, except beside narrow peaks and in dips. Those at the Fermi level are averaged over about 0.1 eV, so beside a steep edge they take in its tail.", "The rest of the states lies in shells that aren't named, such as most elements' outer s, or in no orbital, as between the atoms. Most metals' empty p shells aren't projected on, so their neighbours' counts and shares take in part of that weight.", "These states are calculated without spin–orbit coupling, which would split Au 5d and W 5d."], "values": {"filled_shells": {"Nb 4d": {"electrons_per_atom": 4.3, "centre_eV": -2.23, "lower_mark_eV": -5.1, "upper_mark_eV": -0.6}, "W 5d": {"electrons_per_atom": 4.8, "centre_eV": -2.54, "lower_mark_eV": -4.2, "upper_mark_eV": -0.9}, "Au 5d": {"electrons_per_atom": 9.6, "centre_eV": -5.28, "lower_mark_eV": -6.7, "upper_mark_eV": -3.1}}, "states_at_the_fermi_level_per_eV_per_atom": 0.59, "mean_states_per_eV_per_atom_in_ranges_from_the_fermi_level": {"−1.5 to 0 eV": 0.83, "−0.3 to 0 eV": 0.57, "0 to 0.3 eV": 0.61, "0 to 1.5 eV": 0.58}, "shares_at_the_fermi_level_percent": {"Nb 4d": 58, "W 5d": 18, "Au 5d": 6, "the rest": 18}, "states_at_the_fermi_level_per_eV_per_atom_of_its_element": {"Nb 4d": 0.69, "W 5d": 0.43, "Au 5d": 0.13}}, "structure": {"cell": {"a": 3.335, "b": 4.42, "c": 9.284}, "sites": [["Nb", "4k", 0, 0, 0.2463], ["W", "2b", 0.5, 0, 0], ["Au", "2c", 0.5, 0, 0.5]], "relaxed_in": "r²SCAN", "starting_structure": "a calculated one from the Alexandria database"}, "ground_state": {"method": "r²SCAN", "program": "our DFT code", "energy_above_hull_meV_per_atom": 54, "magnetic_order": "none"}, "notes_on_the_results": {"notes": ["Within 1.5 eV of the Fermi level the density of states, per eV and atom and averaged over about 0.1 eV, is highest (1.21) at −1.20 eV. Within 1.5 eV of the Fermi level it is lowest (0.53) at +0.95 eV."]}, "run_times": {"this_property": ["Our DFT code, r²SCAN single point with density of states (4 atoms, 676 k-points, 4,375-point k-mesh for the density of states): 32 s on 4 vCPUs (Intel Xeon)."]}}